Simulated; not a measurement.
{"film": "amorphous In–Ga oxide (In:Ga = 1:2)", "defect": "one added H", "method": "Plane-wave PAW DFT in VASP 6.6.1, with the potentials In_d, Ga_d_GW, Zn, O and H, at 450 eV, in a periodic amorphous cell of about 72 metal atoms, made self-consistent at the one k-point (¼, ¼, ¼). Each run begins with a rough one in PBEsol, which in a charged cell gives a BRMIX warning, as it starts from neutral atoms. Every run is a single point at a structure that r²SCAN relaxed in our DFT code, in a cell that a learned potential had quenched. A defect's structure is a minimum from a search about one site. It needn't be the lowest there, nor its charge the stable one. The cell has one defect for about 100 O, and a uniform background cancels any charge. Its O are matched to the perfect film's by the least movement, which also names any vacant site, and a distance from the defect is from the nearest of that site and its H. r²SCAN and LAK are meta-GGAs, and HSE06 is a screened hybrid. A quadrupole coupling, as NMR sees it, is C_Q = eQV_zz/h, where V_zz is the largest principal value in size of the electric field gradient at the nucleus, with the atoms at rest and no spin. η is that tensor's asymmetry, from 0 to 1, and near 1 the sign of C_Q means little. Q is 2.85783 for ²H, −25.58 for ¹⁷O, 772 for ¹¹⁵In, 107 for ⁷¹Ga and 122 for ⁶⁷Zn, in mb (Pyykkö, Mol. Phys. 116, 1328, 2018), the last good to 8%. The cores are frozen, so their polarisation is left out. The atoms described are any H, any hydroxyl's O, the nearest metal to any H on metal and, where electrons are trapped, the nearby metal or pair of metals whose spheres gain most s electrons in r²SCAN. Beside an H, those must also match the metals that hold the electrons in our DFT code. If that leaves no O or no metal, the most changed one is added, which is that within 4 Å whose 1s level the defect moves most, up or down. In, Ga and Zn count as bonded to O within 2.65, 2.35 and 2.5 Å, and to H within 2.45, 2.2 and 2.25, and H to O within 1.3.", "film's_making": "The film is modelled by 8 cubic, periodic and stoichiometric cells of 180 atoms, with no surface and no hydrogen of their own. A learned potential cooled each from a melt, at 10 K/ps from 1,900 to 700 K, at no pressure. r²SCAN relaxed the cells to zero pressure, though a cube keeps a shear stress of about 1 GPa, and aged them: it put a vacancy (neutral, and +2) or a proton at each O, or a hydride beside each metal atom, relaxed, undid that and relaxed again, and kept any form that was over 0.04 eV lower with no O–O or metal–metal bond. A wider search can still find lower ones. A sputtered or ALD film isn't made so, and its structure may differ.", "known_errors": "Against PySCF's r²SCAN with all electrons in 11 small molecules, the gradients at In, Ga and Zn were on average 10 to 12% too small with the usual potentials, and 2 to 4% with semicore ones, which free the next s and p shells. With either they were about 4% too small at O, and 3% too large at H. In four cells of amorphous InGaZnO₄, semicore potentials raised In's by 10%, Ga's by 9% and Zn's by 4%. No value here is corrected for that. In five defects' cells with the usual potentials, a cutoff of 600 eV or four k-points moved an element's in r²SCAN by under 1% on average. No larger cell was tried, and no second code has repeated a film.", "lab_check": "Against seven measured couplings of Zn, Ga and O in crystalline oxides and hydroxides, r²SCAN's median miss was 20%, which misses our bar of 15%, LAK's 20% and HSE06's 18%. r²SCAN's were 20 to 26% too small at three Ga, 43% at the one Zn, and up to 17% too large at three O. With semicore potentials, which we tried afterwards, its median miss was 18%. We found none at In or H, or in a film.", "series": "Quadrupole couplings: added H atoms in amorphous In–Ga oxide (In:Ga = 1:2)", "cell": {"name": "cell 4, site 120", "atoms_with_no_defect": "In24 Ga48 O108", "side_Å": 13.1, "film's_density_g/cm³": 5.82}, "charge": "+1", "hydrogen_is": "a hydroxyl", "atoms_within_4_Å_of_the_defect_or_described_below,_by_their_numbers_in_this_cell,_xyz_in_Å": "H 180: 0.00 0.00 0.00; O 103: -0.19 0.95 -0.18; O 149: 0.15 -1.78 -0.23; Ga 63: -0.09 1.85 -1.83; Ga 39: 0.16 2.47 0.92; Ga 51: 1.33 -1.71 -1.69; O 77: 1.23 1.47 2.21; O 120: 2.92 0.59 -0.07; Ga 71: 0.48 -2.71 1.41; O 84: -2.46 -0.94 -1.72; O 92: 1.73 -0.17 -2.72; In 16: -1.48 -2.67 -1.33; O 98: -0.94 -2.00 2.53; O 163: 2.27 -2.11 1.35; O 140: -0.68 0.92 -3.23; O 174: -0.47 3.35 -0.84; Ga 37: 2.82 1.10 -1.89; O 153: 1.65 2.49 -2.17; O 100: -3.50 0.20 1.15; Ga 32: 2.92 1.88 1.30; Ga 38: -3.66 0.03 -0.68; O 85: 0.17 -2.72 -2.72; O 154: -1.22 3.21 1.83; O 169: 1.84 3.38 0.64; Ga 48: 3.74 -1.19 0.34; O 152: 3.12 -2.02 -1.35; In 13: -2.98 -1.62 2.06; O 90: -3.24 1.35 -1.89", "about_this_form": ["A wider search in r²SCAN has since found a lower form at this site and charge.", "The film doesn't go back once this defect is undone, so its changes include a lasting rearrangement."], "nuclei": [{"nucleus": "²H of atom 180", "is": "a hydroxyl's H", "neighbours_(and_how_many_O_each_metal_has)": "nearest O at 0.984 and 1.80 Å; its O has Ga at 1.88 Å (4 O), Ga at 1.91 Å (5 O)", "C_Q_MHz": {"r²SCAN": 0.232, "LAK": 0.231, "HSE06": 0.233}, "η": {"r²SCAN": 0.08, "LAK": 0.09, "HSE06": 0.08}}, {"nucleus": "¹⁷O of atom 103", "is": "a hydroxyl's O", "neighbours_(and_how_many_O_each_metal_has)": "Ga at 1.88 Å (4 O), Ga at 1.91 Å (5 O); H at 0.984 Å", "from_the_defect_Å": 0.98, "in_the_perfect_film": "Ga at 1.88 Å (5 O), Ga at 1.90 Å (4 O), Ga at 1.92 Å (4 O)", "moved_from_there_Å": 0.4, "in_the_perfect_film_in_r²SCAN": {"C_Q_MHz": 5.02, "η": 0.34}, "C_Q_MHz": {"r²SCAN": 6.46, "LAK": 6.23, "HSE06": 6.61}, "η": {"r²SCAN": 0.84, "LAK": 0.91, "HSE06": 0.83}}, {"nucleus": "¹¹⁵In of atom 16", "is": "the most changed metal within 4 Å", "neighbours": "O at 2.03, 2.14, 2.16, 2.16, 2.20 and 2.34 Å; nearest metal Ga at 2.99 Å", "from_the_defect_Å": 3.33, "in_the_perfect_film": "O at 2.03, 2.12, 2.14, 2.17, 2.20 and 2.30 Å; nearest metal Ga at 2.96 Å", "moved_from_there_Å": 0.04, "in_the_perfect_film_in_r²SCAN": {"C_Q_MHz": 217, "η": 0.68}, "C_Q_MHz": {"r²SCAN": 211, "LAK": 208, "HSE06": 220}, "η": {"r²SCAN": 0.78, "LAK": 0.79, "HSE06": 0.77}}], "other_atoms_within_4_Å": {"columns": "the atom (and its neighbours), its distance from the defect in Å, C_Q in MHz in the perfect film in r²SCAN, the same here in r²SCAN, LAK and HSE06, and η here in r²SCAN", "rows": ["O 149 (InGa2) 1.80 4.81 -3.95 -3.79 -4.01 0.52", "Ga 63 (4 O) 2.60 -30.9 -28.1 -28.3 -29.4 0.64", "Ga 39 (5 O) 2.64 15.2 -13.0 -13.2 -13.5 0.48", "Ga 51 (4 O) 2.75 22.8 -20.0 -19.9 -20.7 0.97", "O 77 (Ga3) 2.92 5.37 5.26 4.87 5.49 0.57", "O 120 (Ga3) 2.98 6.06 6.11 5.83 6.25 0.34", "Ga 71 (5 O) 3.10 14.6 -11.6 -11.5 -12.0 0.74", "O 84 (InGa2) 3.14 5.31 4.67 4.36 4.83 0.28", "O 92 (Ga3) 3.23 5.34 5.27 4.98 5.40 0.18", "O 98 (In2Ga) 3.36 5.46 5.50 5.01 5.77 0.42", "O 163 (Ga3) 3.39 5.77 5.53 5.06 5.77 0.59", "O 140 (Ga3) 3.43 5.73 5.98 5.62 6.18 0.42", "O 174 (In2Ga2) 3.49 3.09 3.38 3.22 3.42 0.29", "Ga 37 (4 O) 3.56 11.9 -12.7 -12.6 -13.1 0.82", "O 153 (InGa2) 3.69 4.85 4.93 4.65 5.08 0.21", "O 100 (In2Ga) 3.69 6.37 6.29 5.90 6.49 0.24", "Ga 32 (5 O, was 4 O) 3.71 -28.1 -26.0 -26.3 -26.9 0.45", "Ga 38 (4 O) 3.72 -17.7 -24.3 -24.4 -25.3 0.95", "O 85 (InGa2) 3.85 6.01 5.90 5.64 6.05 0.26", "O 154 (InGa2) 3.89 4.89 5.17 4.80 5.39 0.42", "O 169 (In2Ga2) 3.90 1.99 1.86 1.76 1.92 0.10", "Ga 48 (6 O) 3.94 12.0 8.5 8.5 8.5 0.52", "O 152 (Ga3) 3.95 5.69 5.86 5.53 6.05 0.10", "In 13 (5 O) 3.97 132 198 194 208 0.37", "O 90 (InGa2) 3.98 -3.57 3.34 3.04 3.53 0.81"]}, "run_times": ["r²SCAN ground state, with core levels and field gradients, in VASP, 2 runs (180 to 181 atoms): 458 to 738 s each on 16 vCPUs (AMD EPYC).", "LAK ground state, with core levels and field gradients, in VASP (181 atoms): 1,015 s on 16 vCPUs (AMD EPYC).", "HSE06 ground state, with core levels and field gradients, in VASP (181 atoms): 2,880 s on 16 vCPUs (AMD EPYC)."]}